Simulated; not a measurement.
{"material": "amorphous SiO₂/largely crystalline HfO₂ with an oxide layer of 75% Eu and 25% Ga", "family": "dipole layers between amorphous silica and largely crystalline hafnia", "design": {"dopant": "Ga", "codopant": "Eu", "share": 75}, "added_cations_1e14_per_cm2": {"Eu": 5.44, "Ga": 1.81}, "method": "Learned potentials made this structure. NEP89 quenched the two films, and PET-MAD relaxed them, and then, with every mass set to 25 u, melted the middle of the stack at 5000 K, held it at 3200 K for 4.5 ps, cooled it to 1400 K in 9 ps and then to 100 K, and relaxed it. r²SCAN in VASP at 420 eV (PAW, Γ point, dipole correction) then relaxed it for up to 12 steps, towards 0.12 eV/Å. Atoms tagged 0 stayed where the potentials put them, and those tagged 2 moved as one body. A threshold shift is the vacuum step of a blank, which is the same stack with a layer of HfO₂, less this stack's. The learned potential is poor for open 4f shells, so it melted Y in place of Eu, and only the DFT relaxation tells the two apart. There Eu is trivalent, with its 4f electrons held in the core, so their levels are left out of the gap. Our DFT code has no PAW file of Eu, Gd or Yb with 4f in the core, so VASP calculated these cells. The undoped ones are our DFT code's.", "check_against_measurements": "This method missed its check: for six elements, differences between mean shifts were 0.32 V off, where 0.25 was allowed and predicting no change gives 0.44. That supports a large change's direction, and not its size. The other quantities are unchecked. No measured shift was compared for Eu. No measured shift was compared for Ga.", "limits": "There is no silicon channel, gate metal or fixed charge, and the layer was put at the interface by hand. The potentials have no explicit long-range electrostatics. PET-MAD's energies favour large dipoles more than r²SCAN's do, so it probably exaggerates differences between layers. The slab's free faces can set its gap. The melt's height is fixed by an assumed volume for each oxide, which the added thickness mostly repeats.", "note": "This is one small glass. Its step scatters from glass to glass by 0.6 to 1.2 V, depending on the layer, so only the mean of many is a prediction. A state's shares are of its weight inside VASP's PAW spheres, and another division would give other shares.", "zero_of_the_shifts": "The blank only adds HfO₂ to HfO₂, which should shift nothing, yet its vacuum step lies 0.26 ± 0.05 V from that of the stack with no layer, for an unknown cause. So the zero of these shifts is unsure by about that much, and those from the blank were mostly more negative than the measured ones.", "threshold_shift_of_all_cells_V": {"mean": -0.338, "standard_error": 0.074, "cells": 128, "mean_from_the_stack_with_no_layer": -0.073}, "r2SCAN": {"vacuum_step_hafnia_less_silica_eV": -1.524, "slab_gap_eV": 3.75, "highest_filled_state_shares": {"O": 0.95, "Si": 0.01, "Hf": 0.0, "Eu": 0.04, "Ga": 0.0}, "lowest_empty_state_shares": {"O": 0.21, "Si": 0.02, "Hf": 0.16, "Eu": 0.55, "Ga": 0.05}, "threshold_shift_V": 0.353, "largest_force_left_eV_per_angstrom": 0.13, "dopants": {"Eu": {"effective_coordination_number": 5.16, "oxygen_bond_angstrom": 2.312, "share_of_its_oxygens_on_Si": 0.56, "share_of_its_oxygens_on_Hf": 0.56}, "Ga": {"effective_coordination_number": 4.69, "oxygen_bond_angstrom": 1.927, "share_of_its_oxygens_on_Si": 0.3, "share_of_its_oxygens_on_Hf": 0.6}}, "Si_O_Si_bridges": 40, "oxygens_on_one_Si": 16, "O_O_bonds": 0}, "structure_from_the_learned_potentials": {"cell_angstrom": [10.5, 10.5, 29.0], "elements": "O O O O O Si Si O O O O O O O Si O O Si O O O Si Si Si Si O O Si O O O Si O Si O O O O O O O Si O O O Si O Si O O Si Si O O Si O Si O O Si Si O O O Si O Si O O Si O Si Hf Hf Hf Hf Hf O O O O Hf O O Hf O Hf Hf Hf O O O O Hf O Hf O O O O O O O O O O O O O O O Hf Hf O Hf O Hf O O O Hf O Hf O O O O Hf O Hf O Hf Hf Hf O O O O O O O O O Hf Eu O O Ga Eu O Ga Eu O Eu O O O O Eu Eu O O O O", "tags": "11101111001111100001111010001011000001101101100001000001001011000110000121212121212221212211122211122221221121121221221211112211111121221221221111111111111111111111", "positions_angstrom": [[5.64, 9.787, 11.409], [9.025, 8.743, 14.346], [2.212, 4.446, 10.067], [6.349, 4.383, 5.783], [6.944, 9.036, 9.251], [8.772, 10.262, 14.771], [5.272, 8.54, 12.411], [5.758, 7.081, 11.863], [3.03, 7.819, 6.136], [0.044, 4.913, 8.514], [10.345, 0.462, 9.797], [9.876, 5.516, 11.751], [7.542, 0.799, 14.529], [7.266, 4.919, 11.675], [2.497, 9.563, 12.159], [4.617, 9.996, 6.304], [5.6, 1.878, 5.79], [1.66, 4.864, 8.57], [2.139, 3.711, 7.538], [0.263, 3.663, 16.038], [7.954, 8.999, 11.838], [8.555, 5.215, 12.652], [2.572, 9.827, 8.981], [7.954, 4.515, 6.048], [6.171, 5.891, 10.872], [3.749, 8.804, 8.485], [10.024, 2.492, 7.469], [2.183, 3.877, 5.917], [4.138, 2.527, 10.158], [4.959, 3.397, 7.863], [1.664, 8.944, 16.134], [10.427, 4.825, 14.964], [3.728, 3.622, 5.487], [8.817, 10.15, 6.184], [9.662, 0.844, 5.452], [1.021, 2.878, 5.322], [1.15, 9.013, 8.482], [1.103, 8.972, 12.802], [6.587, 6.448, 9.414], [2.187, 6.271, 7.975], [2.465, 9.932, 10.588], [3.673, 3.935, 10.805], [5.723, 0.973, 8.262], [9.735, 8.384, 9.962], [3.117, 0.863, 8.478], [6.803, 7.678, 8.335], [1.872, 5.429, 5.508], [10.202, 9.527, 8.966], [5.679, 7.827, 7.166], [2.732, 0.316, 13.175], [5.149, 3.364, 6.235], [10.038, 2.383, 5.841], [9.385, 9.998, 7.685], [8.171, 4.303, 7.663], [5.798, 0.552, 6.68], [4.84, 4.999, 10.641], [9.48, 3.697, 8.411], [8.848, 3.365, 5.301], [9.926, 6.197, 15.631], [4.233, 8.568, 6.97], [7.153, 9.787, 10.717], [9.153, 2.978, 9.801], [7.244, 10.468, 6.3], [8.555, 5.945, 5.531], [9.135, 7.288, 6.25], [3.641, 8.424, 12.376], [4.426, 1.925, 8.672], [8.223, 7.359, 7.609], [0.26, 7.228, 6.428], [1.817, 6.752, 6.464], [8.934, 8.699, 5.449], [9.348, 1.499, 10.556], [0.899, 1.396, 23.262], [7.621, 6.768, 18.271], [3.493, 3.146, 22.177], [2.641, 10.189, 17.534], [8.742, 6.646, 22.154], [3.574, 3.08, 20.102], [2.377, 4.895, 21.882], [6.805, 8.614, 19.104], [7.622, 4.897, 21.87], [5.101, 8.394, 15.837], [4.864, 3.15, 23.651], [7.306, 10.14, 23.688], [6.158, 1.395, 23.274], [1.559, 8.843, 18.727], [3.494, 6.648, 22.175], [1.491, 10.322, 14.682], [8.74, 10.146, 22.153], [2.051, 3.144, 23.699], [1.226, 4.982, 13.987], [8.88, 6.671, 20.056], [3.368, 3.366, 15.662], [6.159, 4.896, 23.271], [10.108, 3.146, 23.629], [0.903, 4.894, 23.264], [3.119, 3.875, 12.316], [0.749, 3.433, 18.833], [0.65, 6.393, 18.845], [4.904, 1.402, 21.692], [4.904, 8.396, 21.691], [7.307, 6.646, 23.685], [2.049, 6.646, 23.691], [7.031, 7.154, 16.305], [7.623, 8.396, 21.867], [10.151, 1.4, 21.673], [5.913, 3.462, 19.207], [8.907, 3.121, 20.092], [10.151, 8.4, 21.674], [10.131, 2.053, 11.859], [6.37, 9.863, 16.744], [6.16, 8.394, 23.269], [7.923, 10.129, 18.105], [7.307, 3.147, 23.687], [0.903, 8.397, 23.262], [3.601, 6.701, 20.068], [3.492, 10.149, 22.174], [4.863, 10.149, 23.646], [4.003, 8.413, 17.76], [2.048, 10.147, 23.695], [2.299, 2.87, 17.309], [9.374, 10.171, 19.837], [4.901, 1.562, 19.552], [6.738, 1.034, 19.024], [10.11, 6.647, 23.629], [4.863, 6.648, 23.651], [3.103, 4.784, 17.95], [4.906, 8.257, 19.564], [4.051, 10.151, 19.894], [4.431, 4.856, 19.457], [3.982, 1.546, 17.713], [10.002, 4.866, 19.484], [8.74, 3.147, 22.154], [10.387, 1.603, 19.524], [2.375, 1.398, 21.879], [10.151, 4.894, 21.676], [1.774, 1.146, 16.166], [2.378, 8.4, 21.881], [4.901, 4.901, 21.691], [1.585, 1.064, 18.672], [10.107, 10.152, 23.628], [7.622, 1.396, 21.876], [8.977, 10.403, 16.39], [10.348, 8.243, 19.488], [5.602, 1.169, 15.839], [7.863, 0.78, 10.585], [10.142, 0.596, 14.344], [7.543, 2.977, 18.466], [2.287, 6.992, 17.44], [3.81, 6.758, 15.587], [8.436, 7.197, 15.13], [9.053, 2.182, 15.865], [5.706, 8.637, 13.967], [0.767, 3.815, 12.037], [9.21, 4.192, 13.882], [8.418, 4.842, 18.187], [5.784, 6.306, 18.865], [8.188, 6.56, 13.421], [9.726, 7.976, 12.044], [3.399, 4.962, 14.379], [3.974, 10.088, 15.741], [7.067, 2.631, 16.644], [9.07, 1.698, 18.044], [9.058, 8.265, 17.966]]}, "structure_after_r2SCAN": {"cell_angstrom": [10.5, 10.5, 29.0], "elements": "O O O O O Si Si O O O O O O O Si O O Si O O O Si Si Si Si O O Si O O O Si O Si O O O O O O O Si O O O Si O Si O O Si Si O O Si O Si O O Si Si O O O Si O Si O O Si O Si Hf Hf Hf Hf Hf O O O O Hf O O Hf O Hf Hf Hf O O O O Hf O Hf O O O O O O O O O O O O O O O Hf Hf O Hf O Hf O O O Hf O Hf O O O O Hf O Hf O Hf Hf Hf O O O O O O O O O Hf Eu O O Ga Eu O Ga Eu O Eu O O O O Eu Eu O O O O", "tags": "11101111001111100001111010001011000001101101100001000001001011000110000121212121212221212211122211122221221121121221221211112211111121221221221111111111111111111111", "positions_angstrom": [[5.546, 9.821, 11.334], [8.755, 8.604, 14.24], [2.146, 4.389, 10.052], [6.349, 4.383, 5.783], [6.897, 9.035, 9.236], [8.348, 10.14, 14.499], [5.09, 8.551, 12.272], [5.653, 7.13, 11.707], [3.03, 7.819, 6.136], [0.044, 4.913, 8.514], [10.268, 0.447, 9.82], [9.637, 5.421, 11.728], [7.136, 0.676, 14.157], [7.041, 4.833, 11.572], [2.345, 9.63, 12.041], [4.617, 9.996, 6.304], [5.6, 1.878, 5.79], [1.66, 4.864, 8.57], [2.139, 3.711, 7.538], [-0.052, 3.52, 15.931], [7.933, 9.148, 11.786], [8.293, 5.121, 12.592], [2.566, 9.858, 8.922], [7.954, 4.515, 6.048], [6.02, 5.881, 10.775], [3.749, 8.804, 8.485], [10.024, 2.492, 7.469], [2.183, 3.877, 5.917], [4.118, 2.508, 10.139], [4.959, 3.397, 7.863], [1.072, 8.859, 15.93], [10.147, 4.698, 14.864], [3.728, 3.622, 5.487], [8.817, 10.15, 6.184], [9.662, 0.844, 5.452], [1.021, 2.878, 5.322], [1.15, 9.013, 8.482], [0.962, 8.964, 12.648], [6.553, 6.413, 9.349], [2.187, 6.271, 7.975], [2.388, 10.084, 10.499], [3.602, 3.899, 10.786], [5.723, 0.973, 8.262], [9.705, 8.343, 9.902], [3.116, 0.883, 8.382], [6.803, 7.678, 8.335], [1.872, 5.429, 5.508], [10.202, 9.527, 8.966], [5.679, 7.827, 7.166], [2.48, 0.382, 13.058], [5.149, 3.364, 6.235], [10.038, 2.383, 5.841], [9.385, 9.998, 7.685], [8.171, 4.303, 7.663], [5.798, 0.552, 6.68], [4.658, 5.053, 10.518], [9.48, 3.697, 8.411], [8.848, 3.365, 5.301], [9.704, 6.108, 15.519], [4.233, 8.568, 6.97], [7.056, 9.849, 10.665], [9.258, 3.0, 9.841], [7.244, 10.468, 6.3], [8.555, 5.945, 5.531], [9.135, 7.288, 6.25], [3.468, 8.461, 12.169], [4.42, 1.929, 8.648], [8.223, 7.359, 7.609], [0.26, 7.228, 6.428], [1.817, 6.752, 6.464], [8.934, 8.699, 5.449], [9.24, 1.466, 10.554], [0.271, 1.309, 22.946], [6.993, 6.679, 18.031], [2.866, 3.059, 21.862], [2.047, 10.082, 17.372], [8.114, 6.559, 21.838], [2.962, 2.988, 19.768], [1.749, 4.808, 21.566], [6.172, 8.53, 18.793], [6.994, 4.81, 21.554], [4.576, 8.363, 15.622], [4.236, 3.063, 23.335], [6.678, 10.053, 23.372], [5.53, 1.307, 22.958], [0.913, 8.778, 18.505], [2.866, 6.561, 21.859], [1.137, 10.239, 14.489], [8.112, 10.059, 21.837], [1.423, 3.056, 23.383], [0.965, 4.813, 13.906], [8.233, 6.58, 19.765], [3.107, 2.974, 15.536], [5.531, 4.809, 22.955], [9.481, 3.058, 23.313], [0.275, 4.806, 22.948], [3.048, 3.801, 12.288], [0.152, 3.344, 18.658], [0.01, 6.319, 18.625], [4.276, 1.315, 21.376], [4.276, 8.309, 21.375], [6.68, 6.559, 23.369], [1.421, 6.559, 23.375], [6.57, 7.028, 16.068], [6.995, 8.308, 21.551], [9.523, 1.312, 21.357], [5.275, 3.386, 18.87], [8.27, 3.045, 19.798], [9.524, 8.313, 21.358], [9.905, 1.949, 11.941], [5.71, 9.858, 16.503], [5.532, 8.306, 22.953], [7.282, 10.05, 17.794], [6.679, 3.06, 23.371], [0.275, 8.31, 22.946], [2.972, 6.597, 19.76], [2.864, 10.062, 21.858], [4.235, 10.062, 23.33], [3.39, 8.367, 17.509], [1.42, 10.06, 23.379], [1.71, 2.704, 17.135], [8.726, 10.09, 19.54], [4.328, 1.472, 19.276], [6.163, 0.989, 18.734], [9.482, 6.56, 23.313], [4.235, 6.56, 23.335], [2.513, 4.665, 17.57], [4.285, 8.153, 19.277], [3.417, 10.054, 19.63], [3.794, 4.771, 19.124], [3.394, 1.311, 17.508], [9.386, 4.777, 19.2], [8.112, 3.06, 21.838], [9.735, 1.528, 19.235], [1.748, 1.311, 21.563], [9.523, 4.807, 21.36], [1.259, 1.052, 15.975], [1.75, 8.313, 21.565], [4.274, 4.814, 21.375], [0.964, 1.01, 18.424], [9.479, 10.065, 23.312], [6.994, 1.308, 21.56], [8.355, 10.32, 16.138], [9.701, 8.16, 19.207], [4.839, 1.208, 15.476], [7.724, 0.852, 10.443], [9.754, 0.455, 14.177], [6.922, 2.905, 18.125], [1.598, 6.924, 17.104], [3.379, 6.708, 15.394], [8.123, 7.11, 15.071], [8.483, 2.125, 15.51], [5.416, 8.63, 13.847], [0.591, 3.721, 11.877], [8.891, 4.094, 13.837], [7.821, 4.764, 17.876], [5.147, 6.223, 18.576], [7.868, 6.434, 13.369], [9.592, 7.866, 12.0], [3.17, 4.747, 14.403], [3.31, 9.917, 15.42], [6.441, 2.586, 16.286], [8.473, 1.663, 17.733], [8.445, 8.164, 17.67]]}, "run_times": ["melt and quench of 2 cells with the learned potential PET-MAD, 64 runs (164 atoms): 2,820 to 4,438 s each on 4 vCPUs (AMD EPYC, Intel Xeon).", "r²SCAN relaxation in VASP, 128 runs (164 atoms): 998 to 4,667 s each on 16 vCPUs (AMD EPYC, Intel Xeon).", "HSE06 single point in VASP, 4 runs (164 atoms): 1,735 to 1,908 s each on 16 vCPUs (AMD EPYC, Intel Xeon)."]}